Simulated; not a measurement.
{"formula": "CeSn2I8", "space_group": "C2/m", "property": "electric field gradients and quadrupole couplings", "method": {"name": "r²SCAN+rVV10", "program": "dft", "known_error": "In our tests on 74 crystals, 83 quadrupole couplings of various elements lay typically 10% from the measured ones, and within 25% four times in five, though small ones can be far off."}, "notes": ["The gradients are for atoms at rest. Vzz is the tensor's principal value of largest size. A coupling is the size of eQVzz/h, for the isotope's tabulated quadrupole moment Q (Stone, IAEA, INDC(NDS)-0833, 2021). A site's number counts its element's sites in the structure's order.", "Spin–orbit coupling is left out, which can move the gradients at and beside Ce, Sn and I. In our tests it moved some heavy elements' by next to nothing, and Bi's in Bi₂Se₃ by over half.", "The remaining notes are on the crystal's structure and ground state.", "r²SCAN leaves the 4f electron of trivalent Ce at the Fermi level, which can make an insulator a metal. A partly filled 4f shell has several states in r²SCAN, and a calculation can end in one that is up to 0.1 eV per atom above the lowest."], "caution": "The crystal's structure or ground state is in some doubt; see the notes after the results.", "structure": {"cell": {"a": 14.45, "b": 7.926, "c": 8.319, "beta": 90.01}, "sites": [["Ce", "2a", 0, 0, 0], ["Sn", "4i", 0.1317, 0, 0.4985], ["I", "4i", 0.1963, 0, 0.8779], ["I", "4i", 0.3116, 0, 0.3741], ["I", "8j", 0.0548, 0.2577, 0.2511]], "relaxed_in": "r²SCAN+rVV10", "starting_structure": "a calculated one from the Alexandria database"}, "values": {"sites": {"Ce": {"Vzz_1e21_V_per_m2": null}, "Sn": {"Vzz_1e21_V_per_m2": -20.5, "asymmetry": 0.49}, "I1": {"Vzz_1e21_V_per_m2": -15.2, "asymmetry": 0.53, "Vzz_axis": "along b", "isotope": "127I", "quadrupole_coupling_size_MHz": 253, "highest_NQR_line_MHz": 72.3}, "I2": {"Vzz_1e21_V_per_m2": 44.6, "asymmetry": 0.36, "Vzz_axis": "towards a neighbouring Sn", "isotope": "127I", "quadrupole_coupling_size_MHz": 741, "highest_NQR_line_MHz": 217}, "I3": {"Vzz_1e21_V_per_m2": 22.9, "asymmetry": 0.71, "Vzz_axis": "towards a neighbouring Sn", "isotope": "127I", "quadrupole_coupling_size_MHz": 381, "highest_NQR_line_MHz": 106}}}, "ground_state": {"method": "r²SCAN+rVV10", "program": "dft", "energy_above_hull_meV_per_atom": 102, "magnetic_order": "none"}, "notes_on_the_results": {"notes": ["In 10²¹ V/m², Vzz comes out as +5.1 (asymmetry 0.26) at Ce. That isn't given as a value, since the f shell may be partly filled, and this calculation can't be relied on for which of its orbitals are filled.", "By Löwdin's projections, I1's p orbital along the axis of Vzz holds 1.83 electrons, and the two across it 1.69 each on average; I2's p orbital along the axis of Vzz holds 1.51 electrons, and the two across it 1.88 each on average; I3's p orbital along the axis of Vzz holds 1.62 electrons, and the two across it 1.77 each on average. These counts move charge from anions to cations, so they compare only between sites with like neighbours, and to about 0.03 electron. In our tests such counts followed large changes of a gradient, but not always those of about 10%.", "The remaining notes are on the crystal's structure and ground state.", "At its size, the gap in r²SCAN+rVV10 is typically 20 to 40% too narrow, by our tests, and can be under half the real one.", "Its Ce comes out tetravalent, with no moment, which is doubtful in a compound without N, O, F or Cl: in our tests Ce was trivalent in all 30 such compounds that had a gap and a measured structure, though most of their formulas ask for that. So the real crystal, if it exists, may have moments on Ce, and then a narrower gap or none, whatever the method's usual error."]}, "run_times": {"this_property": ["r²SCAN+rVV10 single point with electric field gradients (11 atoms, 90 k-points): 43 s on 16 vCPUs (Intel Xeon).", "r²SCAN+rVV10 single point (11 atoms, 90 k-points): 49 s on 16 vCPUs (Intel Xeon).", "Together these used 25 vCPU-minutes."]}}